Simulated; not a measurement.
{"formula": "Mg5Au2", "space_group": "Ibam", "property": "relaxed structure and formation energy", "method": {"name": "r²SCAN", "program": "our DFT code", "known_error": "On alloys and other crystals with few anions or none in our tests, it missed measured formation enthalpies by 0.05 eV per atom and volumes by 1.5% on average. Its competing phases and elements may have used any of our builds. Put on one zero, their energies agreed within 0.13 meV per atom in nine of ten, but about one magnetic run in fifty ended in another state."}, "notes": ["A learned potential took the relaxation's first steps, and DFT finished it. No distortion of lower symmetry was looked for, except any that an order of spins or orbitals brings, so the crystal may be unstable against one.", "The values with spin–orbit coupling rest on a further run, with no atom moved. All the others leave it out. In our tests on six compounds, our DFT code and VASP differed by 0.01 eV per atom on average in the coupling's effect on the formation energy.", "The hull is built from a list of measured and predicted phases of these elements, in the same method. Most of those were relaxed by a learned potential and then loosely by DFT, which in a few left the potential's cell as it was.", "In our tests the cohesive energies of 22 transition metals missed by 0.4 eV per atom on average, and a compound carries its elements' errors in proportion.", "The states at the Fermi level are averaged over about 0.1 eV.", "A label such as Mg1 counts that element's sites, in the structure's order.", "The formation energy is relative to hcp Mg and fcc Au."], "structure": {"cell": {"a": 6.917, "b": 13.287, "c": 5.922}, "sites": [["Mg", "4a", 0, 0, 0.25], ["Mg", "8g", 0, 0.2337, 0.25], ["Mg", "8j", 0.1535, 0.4168, 0], ["Au", "8j", 0.2358, 0.623, 0]], "relaxed_in": "r²SCAN", "before_relaxation": {"source": "a calculated one from the Alexandria database", "space_group": "Ibam", "cell": {"a": 6.914, "b": 13.506, "c": 5.983}, "sites": [["Mg", "4a", 0, 0, 0.25], ["Mg", "8g", 0, 0.2345, 0.25], ["Mg", "8j", 0.1538, 0.4171, 0], ["Au", "8j", 0.2378, 0.6227, 0]]}}, "values": {"formation_energy_eV_per_atom": -0.454, "energy_above_hull_meV_per_atom": 14, "cohesive_energy_eV_per_atom": 2.65, "band_gap_eV": 0.0, "states_at_fermi_level_per_eV_per_atom": 0.35, "unenhanced_sommerfeld_coefficient_mJ_per_K2_per_mol_of_atoms": 0.82, "density_g_per_cm3": 6.29, "volume_Å3_per_atom": 19.44, "magnetic_order": "none", "formation_energy_with_spin_orbit_eV_per_atom": -0.472, "band_gap_with_spin_orbit_eV": 0.0, "states_at_fermi_level_with_spin_orbit_per_eV_per_atom": 0.35, "dimensions_of_bonding": 3, "is_polar": false, "nearest_neighbours_Å": {"Mg–Au": 2.74}, "neighbours": {"Mg1": "4 Au at 2.86 Å and 8 Mg (2 at 2.96, 4 at 3.03 and 2 at 3.11 Å) [distorted cuboctahedron]", "Mg2": "4 Au (2 at 2.77 and 2 at 2.91 Å) and 9 Mg at 2.96 to 3.49 Å", "Mg3": "4 Au (1 at 2.74, 1 at 2.80 and 2 at 3.06 Å) and 7 Mg (5 at 3.03 to 3.07 and 2 at 3.45 Å)", "Au": "10 Mg at 2.74 to 3.06 Å"}, "lowest_mixture_of_other_formulas": [{"formula": "Mg3Au", "space_group": "P-3c1", "share_of_atoms": 0.571, "formation_energy_eV_per_atom": -0.434, "structure_is_from": "the Materials Project"}, {"formula": "Mg2Au", "space_group": "Pnma", "share_of_atoms": 0.429, "formation_energy_eV_per_atom": -0.512}], "energy_above_that_mixture_meV_per_atom": 14}, "notes_on_the_results": {"notes": ["Another structure of this formula, one built by analogy in space group C2/c, lies 11 meV per atom above the crystal.", "The relaxed crystal is itself among the listed phases, one from Alexandria.", "No moments survive from a start with parallel spins."]}, "run_times": {"relaxation_and_ground_state": ["The learned potential PET-MAD, first guess at the structure, which DFT may not use (14 atoms): 11 s on 4 vCPUs (Intel Xeon).", "Our DFT code, r²SCAN single point, 4 runs (14 atoms): from 8 s (135 k-points, light settings) to 20 s (320 k-points) on 4 vCPUs, summing to 55 s.", "Our DFT code, r²SCAN relaxation (14 atoms, 147 k-points, 5 steps): 51 s on 4 vCPUs (Intel Xeon Platinum 8259CL).", "Our DFT code, r²SCAN relaxation (14 atoms, 320 k-points, 4 steps): 3 s on one H100 GPU.", "Our DFT code, r²SCAN single point with band energies (14 atoms, 160 k-points, bands at 169 k-points): 30 s on 4 vCPUs (Intel Xeon 6975P-C).", "Our DFT code, r²SCAN single point with density of states (14 atoms, 75 k-points, 600-point k-mesh for the density of states): 28 s on 4 vCPUs (Intel Xeon Platinum 8488C).", "Our DFT code, r²SCAN+SOC single point with density of states (14 atoms, 75 k-points, 600-point k-mesh for the density of states): 36 s on 16 vCPUs (AMD EPYC).", "Together these used 21 vCPU-minutes and 3 s of an H100."]}}